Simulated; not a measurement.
{"formula": "Sc3AuZn2", "space_group": "P4/mmm", "property": "plasma frequency and Fermi velocity", "method": {"name": "r²SCAN", "program": "The DFT code and BoltzTraP2 26.3.1", "known_error": "In our tests on 28 metals, its plasma frequencies missed the measured ones by 13% in the median and were mostly too high, most of all in the magnets Fe and FeSn, at 1.7 and 2.6 times the measured."}, "notes": ["BoltzTraP2 interpolated the bands from 429 irreducible k-points. The sums over the Fermi surface are at 300 K, without spin–orbit coupling. The plasma frequency is Drude's, unscreened. All electrons are taken to have one mean free path λ, which isn't calculated. Correlations that make electrons heavier are left out."], "structure": {"cell": {"a": 3.353, "c": 10.008}, "sites": [["Sc", "1a", 0, 0, 0], ["Sc", "2g", 0, 0, 0.3304], ["Au", "1d", 0.5, 0.5, 0.5], ["Zn", "2h", 0.5, 0.5, 0.1607]], "relaxed_in": "r²SCAN", "starting_structure": "a calculated one from the Alexandria database"}, "values": {"plasma_frequency_eV": 4.09, "rms_fermi_velocity_1e5_m_per_s": 4.3, "resistivity_times_mean_free_path_1e-16_ohm_m2": 13.3, "lowest_plasma_frequency_eV": 3.73, "highest_plasma_frequency_eV": 4.26, "resistivity_times_mean_free_path_along_best_axis_1e-16_ohm_m2": 12.5, "resistivity_times_mean_free_path_along_worst_axis_1e-16_ohm_m2": 15.5}, "ground_state": {"method": "r²SCAN", "program": "dft", "energy_above_hull_meV_per_atom": 4, "magnetic_order": "none"}, "notes_on_the_results": {"notes": ["The plasma frequency is 4.26 eV in the ab plane and 3.73 along c, with a root mean square of 4.09. On their own k-mesh, these sums have 0.65 states per eV and atom at the Fermi level.", "The resistivity times λ is 12.5 × 10⁻¹⁶ Ω m² in the ab plane and 15.5 along c, with a harmonic mean of 13.3."]}, "run_times": {"this_property": ["r²SCAN single point with band energies, 2 runs (6 atoms, 392 k-points): 19 s (bands at 72 k-points) and 28 s (bands at 180 k-points) on 4 vCPUs (Intel Xeon).", "r²SCAN single point with band energies, 3 runs (6 atoms, 392 k-points): from 6 s to 14 s (both of those: bands at 320 k-points) on 16 vCPUs, summing to 29 s.", "BoltzTraP2, band interpolation and Boltzmann transport, 3 runs (6 atoms, 5 bands): from 7 s (180 irreducible k-points) to 9 s (72 irreducible k-points) on 4 vCPUs (AMD EPYC), summing to 23 s.", "Together these used 12 vCPU-minutes."]}}